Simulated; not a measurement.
{"formula": "TlBiTe2", "space_group": "R-3m", "property": "relaxed structure and ground state", "method": {"name": "BEEF-vdW", "program": "VASP 6.6.1", "in_general": "The crystal is relaxed with density functional theory in VASP, a plane-wave PAW code, using BEEF-vdW, a nonlocal van der Waals functional that was trained on molecules, solids and surfaces, with spin. DFT starts from a learned potential's guess (PET-MAD or PET-OMat) where that lies near the starting structure, and from the starting structure too where the guess goes far. A few collinear magnetic orders are tried wherever a moment survives, and the relaxation keeps the starting symmetry unless such an order lowers it. All this is at 0 K, for perfectly ordered crystals, without zero-point energy, spin–orbit coupling or a Hubbard U. VASP gives the energies, forces and stresses, and our own optimiser moves the atoms and the cell, with the stress corrected for the finite cutoff.", "caveats": ["Spin–orbit coupling, which is left out, may narrow or close this gap. In our tests on 266 insulators with bismuth, pooled over methods from PBE and r²SCAN to hybrids and G₀W₀, it took 0.45 eV off the gap in the median, and up to 1.7."]}, "values": {"volume_Å3_per_atom": 37.75, "density_g_per_cm3": 7.35, "formation_energy_eV_per_atom": -0.323, "band_gap_eV": 0.57, "least_direct_gap_eV": 0.61, "magnetic_order": "none"}, "structure": {"cell": {"a": 4.629, "c": 24.416}, "sites": [["Tl", "3a", 0, 0, 0], ["Bi", "3b", 0, 0, 0.5], ["Te", "6c", 0, 0, 0.2397]], "relaxed_in": "BEEF-vdW", "starting_structure": "a calculated one from the Materials Project", "before_relaxation": {"space_group": "R-3m", "cell": {"a": 4.553, "c": 23.891}, "sites": [["Tl", "3a", 0, 0, 0], ["Bi", "3b", 0, 0, 0.5], ["Te", "6c", 0, 0, 0.2407]]}}, "measured": ["Measured at an unlisted temperature: a = 4.527 Å and c = 23.118 Å (Hockings and White, Acta Crystallographica 14, 328, 1961; COD 2310403). The relaxed volume is 10.4% larger. Only the cell is compared, since that entry's coordinates are uncertain."], "notes_on_the_results": {"notes": ["Relaxed TlBiTe₂: space group R-3m, 4 atoms in the primitive cell, 37.75 Å³ per atom, 7.35 g/cm³", "Neighbours: Tl has 6 Te at 3.52 Å [TlTe₆ octahedron, angles 82 to 98°]. Bi has 6 Te at 3.21 Å [BiTe₆ octahedron]. Te has 3 Bi at 3.21 Å and 3 Tl at 3.52 Å.", "Formation energy: −0.323 eV per atom, from hcp Tl (space group P6_3/mmc), rhombohedral Bi (space group R-3m) and trigonal Te (space group P3_121).", "Magnetism: no moments survive from a start with parallel spins.", "Band gap (BEEF-vdW): 0.57 eV, indirect, from a point near k = (0.12, 0, 1.15) to Γ. The least direct gap is 0.61 eV, at Γ. Spin–orbit coupling, which is left out, may narrow or close this gap. In our tests on 266 insulators with bismuth, pooled over methods from PBE and r²SCAN to hybrids and G₀W₀, it took 0.45 eV off the gap in the median, and up to 1.7. Here k is in the reciprocal axes of the conventional cell."]}, "run_times": {"this_calculation": ["VASP, BEEF-vdW single point (4 atoms, 32 k-points, spin-polarised, light settings): 27 s on 16 vCPUs (AMD EPYC).", "The learned potential PET-OMat, finite-difference Hessian to precondition DFT's relaxation, 2 runs (4 atoms): 11 to 12 s each on 4 vCPUs (Intel Xeon).", "VASP, BEEF-vdW relaxation, 2 runs (4 atoms, 3 steps): 53 s (64 k-points) and 2.4 min (196 k-points) on 16 vCPUs.", "VASP, BEEF-vdW single point with band energies (4 atoms, 196 k-points, bands at 140 k-points): 84 s on 16 vCPUs (AMD EPYC).", "Together these used 83 vCPU-minutes."]}}